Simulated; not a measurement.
{"formula": "NiWO4", "space_group": "P2/c", "property": "band gap and magnetic moments under pressure", "method": {"name": "r²SCAN+U (U = 2.4 eV on Ni and 3 eV on W), from cells of slightly less and more volume with the shape and atoms relaxed, at 0 K", "program": "dft", "known_error": "In our tests of r²SCAN on nine mostly stiff crystals without moments, the gap's dE/d ln V was on average 1.0 eV from the measured one and its dE/dP 7 meV per GPa, though a soft crystal's error per GPa can be many times that, and those tests say nothing of a magnet's slopes."}, "notes": ["The slopes leave out spin–orbit coupling, which can change them.", "The remaining notes are on the crystal's structure and ground state.", "In our tests on oxides of divalent Mn or Ni, the gap in r²SCAN with a U was mostly too narrow, by up to 1.8 eV.", "r²SCAN+U can choose the wrong magnetic order, or give one to a crystal that really has none."], "caution": "Some of these results are doubtful; see the notes after them.", "values": {"gap_slope_with_pressure_meV_per_GPa": null, "gap_slope_with_log_volume_eV": null, "least_direct_gap_slope_with_log_volume_eV": 0.92, "log_moment_slope_with_log_volume": 0.09, "hydrostatic_bulk_modulus_GPa": 173}, "measured": ["Measured: bulk modulus 137 GPa (monoclinic wolframite, powder, high-pressure synchrotron XRD)."], "structure": {"cell": {"a": 4.611, "b": 5.674, "c": 4.918, "beta": 89.97}, "sites": [["Ni", "2e", 0, 0.1581, 0.25], ["W", "2f", 0.5, 0.6799, 0.25], ["O", "4g", 0.2421, 0.1227, 0.5967], ["O", "4g", 0.2809, 0.392, 0.068]], "relaxed_in": "r²SCAN+U (U = 2.4 eV on Ni and 3 eV on W)", "starting_structure": "a measured one from the Crystallography Open Database"}, "ground_state": {"method": "r²SCAN+U", "program": "dft", "energy_above_hull_meV_per_atom": 0, "band_gap_eV": 3.14, "band_gap_with_spin_orbit_eV": 3.12, "magnetic_order": "antiferromagnetic"}, "notes_on_the_results": {"notes": ["With 2% less and more volume (steps of 0.02 in ln V), and the shape and atoms relaxed, in the same magnetic order, the pressure changes by +3.63 and −3.29 GPa, which is a bulk modulus of 173 GPa. Each 1% of volume changes a by 0.41%, b by 0.33% and c by 0.27%, and the angles too.", "The r²SCAN+U gap changes by −30 meV when squeezed and by +20 meV when stretched. Those make no single slope. The squeezed side alone gives a dE/d ln V of 1.52 eV and the stretched side 1.00, and neither counts as a result.", "The least direct gap changes by −21 meV when squeezed and by +16 meV when stretched, so its dE/d ln V is 0.92 eV and its dE/dP is −5.3 meV per GPa.", "The integral of the spin density's size, which is 0.33 μB per atom, changes by −0.20% when squeezed and by +0.16% when stretched, so d ln m/d ln V is 0.09.", "A slope of under 1 eV in the volume is within the method's error, so even its sign is unsure."]}, "run_times": {"this_property": ["r²SCAN+U relaxation in a fixed cell, 7 runs (24 atoms, 150 k-points, spin-polarised): from 40 s (3 steps) to 1.7 min (5 steps) on 16 vCPUs (AMD EPYC), summing to 7.9 min.", "r²SCAN+U single point with band energies, 3 runs (24 atoms, 150 k-points, bands at 45 k-points, spin-polarised): 20 to 52 s each on 16 vCPUs (AMD EPYC), summing to 1.7 min.", "Together these used 2.6 vCPU-hours."]}}